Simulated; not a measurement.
{"formula": "Ta2NbPt", "space_group": "P4_2/mmc", "property": "electric field gradients and quadrupole couplings", "method": {"name": "r²SCAN", "program": "dft", "known_error": "These runs use's own PAW data, which differ from the ground state's."}, "notes": ["The gradients are for atoms at rest. Vzz is the tensor's principal value of largest size. A coupling is the size of eQVzz/h, for the isotope's tabulated quadrupole moment Q (Stone, IAEA, INDC(NDS)-0833, 2021).", "Spin–orbit coupling is left out, which can move the gradients at and beside Ta and Pt. In our tests it moved some heavy elements' by next to nothing, and Bi's in Bi₂Se₃ by over half.", "We haven't compared a gradient at Pt with measurement, so the known error doesn't cover it."], "caution": "Some of these results are doubtful; see the notes after them.", "values": {"sites": {"Ta": {"Vzz_1e21_V_per_m2": 8.51, "asymmetry": 0.81, "isotope": "181Ta", "quadrupole_coupling_size_MHz": 652, "highest_NQR_line_MHz": 130}, "Nb": {"Vzz_1e21_V_per_m2": 9.49, "asymmetry": 0.0, "isotope": "93Nb", "quadrupole_coupling_size_MHz": 73.4, "highest_NQR_line_MHz": 12.2}, "Pt": {"Vzz_1e21_V_per_m2": 3.63, "asymmetry": 0.51, "Vzz_axis": "at right angles to c"}}}, "structure": {"cell": {"a": 5.19, "c": 5.118}, "sites": [["Ta", "4j", 0.2484, 0, 0], ["Nb", "2f", 0.5, 0.5, 0.25], ["Pt", "2c", 0, 0.5, 0]], "relaxed_in": "r²SCAN", "starting_structure": "a calculated one from the Open Quantum Materials Database"}, "ground_state": {"method": "r²SCAN", "program": "dft", "energy_above_hull_meV_per_atom": 0, "magnetic_order": "none"}, "notes_on_the_results": {"notes": ["By Löwdin's projections in the DFT code, Pt's d orbitals hold 8.73 electrons, and dxy + dx²−y² − (dxz + dyz)/2 − dz² is −0.01, with z along the axis of Vzz. These counts move charge from anions to cations, so they compare only between sites with like neighbours, and to about 0.03 electron. A positive imbalance makes Vzz more positive, but uneven p orbitals, which aren't counted, often outweigh it.", "The gradient at Pt is what is left of large parts that cancel.", "At Ta and Nb, a coarser mesh of k-points may change the gradient by up to a quarter, or by 0.04 × 10²¹ V/m² where it is small.", "Where the asymmetry is near 1, Vzz's sign and axis say little."]}, "run_times": {"this_property": ["r²SCAN single point with electric field gradients (8 atoms, 2,662 k-points): 73 s on 4 vCPUs (Intel Xeon).", "r²SCAN single point with electric field gradients on a coarser k-mesh as a check (8 atoms, 1,296 k-points): 69 s on 4 vCPUs (Intel Xeon).", "r²SCAN single point (8 atoms, 640 k-points): 18 s on 4 vCPUs (AMD EPYC).", "Together these used 11 vCPU-minutes."]}}